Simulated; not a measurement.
{"formula": "Tl2TeI4Cl2", "space_group": "C2/m", "property": "electric field gradients and quadrupole couplings", "method": {"name": "r²SCAN+rVV10", "program": "dft", "known_error": "In our tests on 74 crystals, 83 quadrupole couplings of various elements lay typically 10% from the measured ones, and within 25% four times in five, though small ones can be far off."}, "notes": ["The gradients are for atoms at rest. Vzz is the tensor's principal value of largest size. A coupling is the size of eQVzz/h, for the isotope's tabulated quadrupole moment Q (Stone, IAEA, INDC(NDS)-0833, 2021).", "Spin–orbit coupling is left out, which can move the gradients at and beside Tl, Te and I. In our tests it moved some heavy elements' by next to nothing, and Bi's in Bi₂Se₃ by over half.", "We haven't compared a gradient at Tl with measurement, so the known error doesn't cover it.", "The remaining notes are on the crystal's structure and ground state.", "Without spin–orbit coupling, the gap in r²SCAN+rVV10 of a halide of Tl or Pb is typically about 10% too narrow."], "caution": "Some of these results are doubtful; see the notes after them.", "values": {"sites": {"Tl": {"Vzz_1e21_V_per_m2": -4.26, "asymmetry": 0.88}, "Te": {"Vzz_1e21_V_per_m2": 21.3, "asymmetry": 0.01}, "I": {"Vzz_1e21_V_per_m2": 52.1, "asymmetry": 0.14, "isotope": "127I", "quadrupole_coupling_size_MHz": 867, "highest_NQR_line_MHz": 259}, "Cl": {"Vzz_1e21_V_per_m2": 16.3, "asymmetry": 0.12, "Vzz_axis": "towards a neighbouring Te", "isotope": "35Cl", "quadrupole_coupling_size_MHz": 32.3, "highest_NQR_line_MHz": 16.2}}}, "structure": {"cell": {"a": 12.821, "b": 8.086, "c": 8.124, "beta": 130.29}, "sites": [["Tl", "4i", 0.2519, 0, 0.8008], ["Te", "2a", 0, 0, 0], ["I", "8j", 0.0335, 0.2555, 0.2873], ["Cl", "4i", 0.2553, 0, 0.201]], "relaxed_in": "r²SCAN+rVV10", "starting_structure": "a calculated one from the Alexandria database"}, "ground_state": {"method": "r²SCAN+rVV10", "program": "dft", "energy_above_hull_meV_per_atom": 15, "magnetic_order": "none"}, "notes_on_the_results": {"notes": ["By Löwdin's projections, Cl's p orbital along the axis of Vzz holds 1.61 electrons, and the two across it 1.91 each on average. These counts move charge from anions to cations, so they compare only between sites with like neighbours, and to about 0.03 electron. In our tests such counts followed large changes of a gradient, but not always those of about 10%.", "Where the asymmetry is near 1, Vzz's sign and axis say little."]}, "run_times": {"this_property": ["r²SCAN+rVV10 single point with electric field gradients (9 atoms, 5×5×5 k-mesh): 34 s on 4 vCPUs (Intel Xeon).", "r²SCAN+rVV10 single point (9 atoms, 5×5×5 k-mesh): 43 s on 4 vCPUs (Intel Xeon).", "Together these used 5.1 vCPU-minutes."]}}